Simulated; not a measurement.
{"formula": "Ba2Al2Si3", "space_group": "C2/m", "property": "Bader charges", "method": {"name": "r²SCAN, with Bader's analysis of the density", "program": "our DFT code", "known_error": "In our tests on over 100 crystals, our DFT code's and VASP's mean charges of an element differed by 0.01 e in the median, and by about 0.3 e at most, in perchlorates, where our DFT code's match a calculation with all the electrons."}, "notes": ["Sites are numbered by element in the order of the structure's list, and are given only where an element's atoms differ by 0.05 e or more.", "A Bader charge is not an oxidation state: in a salt it's usually smaller, and in an alloy it also counts how the atoms share the space.", "Our own script averages the atoms' charges, and gives any maximum of the density on a bond between two like atoms of a non-metal or metalloid to those atoms.", "Electrons between the atoms, as in an electride, count as an atom's unless the density has a maximum there."], "structure": {"cell": {"a": 17.476, "b": 4.294, "c": 12.352, "beta": 125.32}, "sites": [["Ba", "4i", 0.1213, 0, 0.4578], ["Ba", "4i", 0.2339, 0, 0.8386], ["Al", "4i", 0.0782, 0, 0.133], ["Al", "4i", 0.4672, 0, 0.1959], ["Si", "4i", 0.0968, 0, 0.9422], ["Si", "4i", 0.3632, 0, 0.731], ["Si", "4i", 0.4413, 0, 0.3886]], "relaxed_in": "r²SCAN", "starting_structure": "a calculated one from the Alexandria database"}, "values": {"mean_charges_e": {"Ba": 1.24, "Al": 1.63, "Si": -1.91}, "charges_of_unlike_sites_e": {"Al1": 1.68, "Al2": 1.57, "Si1": -2.29, "Si2": -2.18, "Si3": -1.25}, "mean_basin_volumes_Å3": {"Ba": 28.6, "Al": 10.5, "Si": 37.0}}, "ground_state": {"method": "r²SCAN", "program": "our DFT code", "energy_above_hull_meV_per_atom": 68, "magnetic_order": "none"}, "run_times": {"this_property": ["Our DFT code, r²SCAN single point with Bader charges (14 atoms, 240 k-points): 8 s on 16 vCPUs (AMD EPYC)."]}}